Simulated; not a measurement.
{"formula": "Mn3Cr3Sb2O16", "space_group": "Cm", "property": "band gap", "method": {"name": "HSE06, without phonons or spin–orbit coupling, but for the values that name the coupling", "program": "dft", "known_error": "In our tests on 44 magnetic insulators of 3d metals, HSE06 missed the measured gap, mostly an edge of absorption, by 0.7 eV on average, and was usually too wide."}, "notes": ["The least direct gap is taken within one spin.", "HSE06 can hold up moments and open a false gap in a compound that is really a metal, as many with one d electron or a mixed valence are.", "That is with the moments along c, and is only an estimate, since a magnet's band edges may be other states in the two methods.", "Coordinates of k are in the reciprocal axes of the conventional cell.", "The remaining notes are on the crystal's structure and ground state.", "r²SCAN+U can choose the wrong magnetic order, or give one to a crystal that really has none."], "caution": "The crystal's structure or ground state is in some doubt; see the notes after the results.", "values": {"band_gap_eV": 0.95, "gap_type": "indirect", "valence_top_at": "zone-boundary point k = (0.5, 0.5, 0)", "conduction_bottom_at": "Γ", "least_direct_gap_eV": 1.18, "least_direct_gap_at": "zone-boundary point k = (0.5, 0.5, 0)", "band_gap_with_spin_orbit_eV": 0.95, "sizes_of_the_largest_moments_within_atomic_spheres_μB": {"Mn": 2.71, "Cr": 2.41, "O": 0.25}}, "structure": {"cell": {"a": 10.054, "b": 5.785, "c": 9.126, "beta": 91.18}, "sites": [["Mn", "2a", 0, 0, 0], ["Mn", "4b", 0.0867, 0.2519, 0.496], ["Cr", "2a", 0.3395, 0, 0.4953], ["Cr", "4b", 0.2534, 0.2552, 0.9932], ["Sb", "2a", 0.5021, 0, 0.2172], ["Sb", "2a", 0.8371, 0, 0.7165], ["O", "2a", 0.0059, 0, 0.6073], ["O", "2a", 0.1645, 0, 0.3985], ["O", "2a", 0.1682, 0, 0.9082], ["O", "2a", 0.3343, 0, 0.1104], ["O", "2a", 0.511, 0, 0.6003], ["O", "2a", 0.6523, 0, 0.3752], ["O", "2a", 0.6905, 0, 0.8662], ["O", "2a", 0.8406, 0, 0.1019], ["O", "4b", 0.0863, 0.2492, 0.1081], ["O", "4b", 0.2521, 0.2469, 0.6092], ["O", "4b", 0.4133, 0.2819, 0.8732], ["O", "4b", 0.4348, 0.2243, 0.3712]], "relaxed_in": "r²SCAN+U (U = 1.7 eV on Mn and 1 eV on Cr)", "starting_structure": "a calculated one from the Materials Project"}, "ground_state": {"method": "r²SCAN+U", "program": "dft", "energy_above_hull_meV_per_atom": 88, "band_gap_eV": 0.09, "band_gap_with_spin_orbit_eV": 0.09, "magnetic_order": "ferromagnetic", "kind_of_order_is_decided_in_this_method": false}, "notes_on_the_results": {"notes": ["Both edges belong to the majority spin.", "Spin–orbit coupling doesn't change the gap in r²SCAN+U on this structure, and so is taken not to change HSE06's.", "The coupling changes the ground state's gap by at most a third, and on average narrows its direct gaps by under a third of the least one, so the bands are taken not to be inverted by it.", "The remaining notes are on the crystal's structure and ground state.", "The magnetic order is undecided, since the lowest states are too close to rank with confidence."]}, "run_times": {"this_property": ["HSE06 single point with band energies, 3 runs (24 atoms, 30 k-points, spin-polarised): from 77 s (bands at 5 k-points) to 97 s (bands at 7 k-points) on 16 vCPUs (AMD EPYC), summing to 4.4 min.", "PBEsol+U single point, 6 runs (24 atoms, 16 k-points, spin-polarised): 16 to 28 s each on 4 vCPUs (AMD EPYC), summing to 2.2 min.", "PBEsol+U search for the lowest filling of the orbitals (24 atoms, 16 k-points, spin-polarised, light settings): 2.0 min on 4 vCPUs (AMD EPYC).", "Together these used 87 vCPU-minutes."]}}